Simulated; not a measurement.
{"formula": "Rb2RuTe3O12", "space_group": "R-3m", "property": "relaxed structure and formation energy", "method": {"name": "r²SCAN", "program": "our DFT code", "known_error": "On oxides and halides in our tests, it missed measured formation enthalpies by 0.07 eV per atom and volumes by 1% on average. Its competing phases and elements may have used any of our builds. Put on one zero, their energies agreed within 0.13 meV per atom in nine of ten, but about one magnetic run in fifty ended in another state."}, "notes": ["A learned potential took the relaxation's first steps, and DFT finished it. No distortion of lower symmetry was looked for, except any that an order of spins or orbitals brings, so the crystal may be unstable against one.", "The values with spin–orbit coupling rest on a further run, with no atom moved and the spins started along c. All the others leave it out. In our tests on six compounds, our DFT code and VASP differed by 0.01 eV per atom on average in the coupling's effect on the formation energy.", "The hull is built from a list of measured and predicted phases of these elements, in the same method. Most of those were relaxed by a learned potential and then loosely by DFT, which in a few left the potential's cell as it was.", "In our tests the cohesive energies of 22 transition metals missed by 0.4 eV per atom on average, and a compound carries its elements' errors in proportion.", "A label such as O1 counts that element's sites, in the structure's order.", "The formation energy is relative to bcc Rb, hcp Ru, trigonal Te and O₂ molecules.", "Our list of phases has no other structure of this formula, so none was compared.", "Its gap is called direct or indirect in the zone of the magnetic cell, which is twice as large as the crystal's primitive cell and folds its bands.", "The magnetic orders were compared without spin–orbit coupling, which is strong on Ru, and can change which is lowest.", "r²SCAN can choose the wrong magnetic order, or give one to a crystal that really has none."], "caution": "Some of these results are doubtful; see the notes after them.", "values": {"formation_energy_eV_per_atom": -1.325, "energy_above_hull_meV_per_atom": 0, "cohesive_energy_eV_per_atom": 4.03, "band_gap_eV": 0.9, "gap_is_direct": false, "least_direct_gap_eV": 0.91, "density_g_per_cm3": 5.41, "volume_Å3_per_atom": 14.44, "magnetic_order": "antiferromagnetic", "kind_of_order_is_decided_in_this_method": true, "net_moment_μB_per_formula_unit": 0.0, "formation_energy_with_spin_orbit_eV_per_atom": -1.313, "band_gap_with_spin_orbit_eV": 0.87, "dimensions_of_bonding": 3, "is_polar": false, "nearest_neighbours_Å": {"Te–O": 1.89, "Ru–O": 1.97, "Rb–O": 3.01}, "neighbours": {"Rb": "6 O (3 at 3.01 and 3 at 3.10 Å) [RbO₆ octahedron; 12 more O at 3.55 to 3.65 Å]", "Ru": "6 O at 1.97 Å [RuO₆ octahedron, angles 84 to 96°]", "Te": "6 O (2 at 1.89 and 4 at 1.95 Å) [TeO₆ octahedron, angles 86 to 94°]", "O1": "2 Te at 1.95 Å (137° apart) and 1 Rb at 3.10 Å", "O2": "1 Te at 1.89 Å, 1 Ru at 1.97 Å (Te–O–Ru 133°) and 1 Rb at 3.01 Å"}, "lowest_mixture_of_other_formulas": [{"formula": "RbTe2O6", "space_group": "C2/m", "share_of_atoms": 0.75, "formation_energy_eV_per_atom": -1.272, "structure_is_by_analogy": true}, {"formula": "Rb2Ru7O18", "space_group": "P-1", "share_of_atoms": 0.15, "formation_energy_eV_per_atom": -1.219, "structure_is_by_analogy": true}, {"formula": "RbRuO4", "space_group": "I4_1/a", "share_of_atoms": 0.1, "formation_energy_eV_per_atom": -1.221, "structure_is_by_analogy": true}], "energy_above_that_mixture_meV_per_atom": -66}, "structure": {"cell": {"a": 7.234, "c": 17.207}, "sites": [["Rb", "6c", 0, 0, 0.373], ["Ru", "3a", 0, 0, 0], ["Te", "9d", 0.5, 0, 0.5], ["O", "18h", 0.1307, 0.8693, 0.1901], ["O", "18h", 0.1348, 0.8652, 0.9408]], "relaxed_in": "r²SCAN", "before_relaxation": {"source": "a guess, made by putting other elements into another crystal's structure, and relaxing or resizing it with learned potentials", "space_group": "R-3m", "cell": {"a": 7.267, "c": 17.358}, "sites": [["Rb", "6c", 0, 0, 0.374], ["Ru", "3a", 0, 0, 0], ["Te", "9d", 0.5, 0, 0.5], ["O", "18h", 0.1311, 0.8689, 0.1917], ["O", "18h", 0.1323, 0.8677, 0.9409]]}}, "notes_on_the_results": {"notes": ["Through its 6 O, Ru shares corners with 6 Te. Through its 6 O, Te shares corners with 2 Ru and 4 Te (Te–O–Te 137°). That count leaves out Rb.", "The relaxed crystal is itself among the listed phases, one built by analogy with a form of Rb₂TiTe₃O₁₂.", "Without a U, the gap in r²SCAN of a compound with moments on an open d shell can be several times too narrow."]}, "run_times": {"relaxation_and_ground_state": ["The learned potential PET-MAD, first guess at the structure, which DFT may not use (18 atoms): 13 s on 4 vCPUs (AMD EPYC).", "Our DFT code, r²SCAN single point, 3 runs (18 atoms): from 13 s (50 k-points, spin-polarised) to 23 s (4×4×4 k-mesh, spin-polarised, light settings) on 4 vCPUs (Intel Xeon), summing to 56 s.", "Our DFT code, r²SCAN single point, 7 runs (spin-polarised): from 12 s (36 atoms, 32 k-points, light settings) to 35 s (36 atoms, 98 k-points) on 16 vCPUs (Intel Xeon), summing to 2.1 min.", "Our DFT code, r²SCAN relaxation (18 atoms, 4×4×4 k-mesh, spin-polarised, 5 steps): 13 s on 16 vCPUs (Intel Xeon).", "Our DFT code, r²SCAN single point with band energies, 3 runs (36 atoms, spin-polarised): from 24 s (98 k-points, bands at 13 k-points) to 61 s (36 k-points, bands at 8 k-points) on 16 vCPUs (Intel Xeon), summing to 2.2 min.", "Our DFT code, r²SCAN+SOC single point with band energies (36 atoms, 36 k-points, bands at 8 k-points): 79 s on 16 vCPUs (Intel Xeon).", "Together these used 99 vCPU-minutes."]}}